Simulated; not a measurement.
{"material": "A free film of rutile (P4₂/mnm) TiO2 with (101) faces, 6 layers of cations thick, at -2% biaxial strain, bare", "series": ["A free film of rutile (P4₂/mnm) TiO2 with (101) faces, 6 layers of cations thick, bare. What changes is the strain.", "A free film of a compound in the phase rutile (P4₂/mnm) with (101) faces, 6 layers of cations thick, at -2% biaxial strain, bare. What changes is the compound."], "method": "Plane-wave PAW DFT in VASP 6.6.1, with static nuclei and a 600 eV cutoff, on a neutral periodic film of Ti12O24 with 14 Å of vacuum and a dipole correction. It was cut from the crystal's r²SCAN+rVV10 structure (indexed on a cell of 4.584, 4.584 and 2.951 Å at 90.0°, 90.0° and 90.0°), with a face of 4.492 × 5.342 Å at 90.0°. Energies are on a 2×2 k-mesh that is shifted off Γ. Levels are on a 4×2 one with Γ, which can miss a band's edge, and so are HSE06's energies, as differences from r²SCAN+rVV10's. One-shot HSE06 is HSE06's energy and levels on r²SCAN+rVV10's orbitals, without self-consistency. There is no vibrational energy, substrate or electrode. The learned potential PET-MAD, with an electrostatic term of ours, relaxed 168 arrangements of a face on 1 cut between the layers of cations, with the inside held, and then 16 whole films. It also relaxed 4 starts made from the forms that like films take at another thickness or strain, in a smaller cell or in a like compound. With steps from PET-MAD, r²SCAN+rVV10 relaxed 3 structures, and this is the lowest that keeps the phase. The others ended +0.00 and +0.00 eV from it. No larger cell was searched, and no other phase unless this film or a like one fell into it. Every atom was free, with no symmetry. The other functionals' values are single points on that structure and on its crystal's. By our own marks, a film keeps its phase if at most a twentieth of its middle layers' bonds break, as few are new, and as vectors they lie within 0.35 Å of the crystal's on average. A bond that moves by over 1.2 Å counts as broken.", "known_errors": ["r²SCAN+rVV10's bare surface energies, as means over Wulff shapes, against 17 measured on oxides, nearly all by calorimetry on powders: 28% off on average (our mark is 25%), and 7 are too large in size; the changes between them are 79% off (mark 50%), and 37 of 49 go the right way. This missed our marks. The measurements disagree too: monoclinic ZrO2 has 3.45 J/m² by its heat of solution (Radha et al., 2009), and 1.93 by that of adsorbing water (Drazin and Castro, 2015).", "r²SCAN+rVV10's shifts of the outer atoms, against 18 from diffraction on TiO2, Al2O3, MgO and ZnO: 64% off on average (our mark is 40%), and 12 are too large in size; 16 of 18 have the right sign. This missed our marks.", "The crystals' ionisation energies in HSE06, one-shot or self-consistent, against 9 from photoemission on oxides and GaN: 7% off on average (our mark is 10%), and 3 are too large in size; the changes between them are 71% off (mark 50%), and 24 of 27 go the right way. This missed our marks.", "A search with twice the effort, from another seed, found a lower form, by over 0.02 J/m², in 0 of 40 bare films that keep their phase. The largest gain was 0.00 J/m², or 0% of their mean surface energy.", "The records give the forms so found, but a film with no such start may have missed as much.", "In PBEsol, Quantum ESPRESSO's energies for each area differ from VASP's by 1.1% on average, in 82 of our bare films.", "On average over the 83 of our bare TiO2 films that had both, one-shot HSE06 differs from self-consistent HSE06 by 1.2% in the energy for each area, -0.04 eV (-0.4%) in the ionisation energy and +0.40 eV (+10.1%) in the gap.", "All these functionals put the anatase, brookite and α-PbO₂-type crystals under rutile, but calorimetry has the first two 27 and 7 meV per cation over it (Ranade et al., 2002), so comparisons of TiO2's phases are biased against rutile."], "thickness_at_the_crystal's_density_nm": 1.51, "r²SCAN+rVV10_phase": "Of the 36 bonds that its middle has as cut, it has broken 0, and it has made 0 new. As vectors they lie 0.11 Å from the crystal's. The coordination there is 5.9. So it keeps its phase.", "energies": {"about": "The film's energy over that of its crystal under the same strain, for the area of its two faces, so it's their mean.", "surface_energy_J_per_m2": {"r²SCAN+rVV10": 1.495, "r²SCAN": 1.264, "PBEsol": 1.147, "LDA": 1.395, "one-shot HSE06": 1.137, "HSE06": 1.147, "spread_as_percent_of_the_main_value": 24}, "the_compound's_usual_phase": "rutile (P4₂/mnm)", "the_film's_energy_over_that_phase's_crystal_meV_per_cation": {"r²SCAN+rVV10": 405.2, "r²SCAN": 354.9, "PBEsol": 318.7, "LDA": 354.9, "one-shot HSE06": 311.4, "HSE06": 314.4}, "its_own_crystal's_part_of_that_meV_per_cation": {"r²SCAN+rVV10": 31.9, "r²SCAN": 39.3, "PBEsol": 32.4, "LDA": 6.6, "one-shot HSE06": 27.7, "HSE06": 28.0}}, "r²SCAN+rVV10_stress": {"about": "The film's stress beyond its crystal's, as the mean of its two faces. It's positive where a face would shrink, and x is along the cell's first axis.", "surface_stress_N_per_m": {"xx": 1.1, "yy": 0.99, "xy": -0.05}, "the_crystal's_own_GPa": {"xx": -7.57, "yy": -9.75, "xy": 0.08}}, "levels_eV": {"the_top's_vacuum_over_the_bottom's": {"r²SCAN+rVV10": 0.0, "r²SCAN": 0.0, "PBEsol": 0.0, "LDA": 0.0, "HSE06": 0.0}, "about_the_edges": "Against the vacuum beside each face. The film's own edges are its last filled and first empty levels, wherever in the film they lie. The crystal's edges are those of the bulk, placed by the mean potential at the middle layers' cations, so they leave out surface states and confinement.", "the_film's_own_edges": {"r²SCAN+rVV10": {"top": {"ionisation_energy": 7.07, "electron_affinity": 4.62}, "bottom": {"ionisation_energy": 7.07, "electron_affinity": 4.63}, "gap": 2.44}, "one-shot HSE06": {"top": {"ionisation_energy": 7.77, "electron_affinity": 3.71}, "bottom": {"ionisation_energy": 7.77, "electron_affinity": 3.72}, "gap": 4.06}, "HSE06": {"top": {"ionisation_energy": 7.79, "electron_affinity": 4.15}, "bottom": {"ionisation_energy": 7.8, "electron_affinity": 4.16}, "gap": 3.64}}, "the_crystal's_edges": {"r²SCAN+rVV10": {"top": {"ionisation_energy": 6.96, "electron_affinity": 4.75}, "bottom": {"ionisation_energy": 6.96, "electron_affinity": 4.75}, "gap": 2.22}, "one-shot HSE06": {"top": {"ionisation_energy": 7.66, "electron_affinity": 3.87}, "bottom": {"ionisation_energy": 7.66, "electron_affinity": 3.87}, "gap": 3.79}, "HSE06": {"top": {"ionisation_energy": 7.68, "electron_affinity": 4.29}, "bottom": {"ionisation_energy": 7.68, "electron_affinity": 4.3}, "gap": 3.39}}}, "r²SCAN+rVV10_structure": {"about": "Coordinations are Hoppe's effective ones, with their weighted bond lengths. An anion's charge is Bader's, with its hydrogens'. A face's anions are those down to 1.2 Å under its outer layer of cations.", "space_group_within_0.05_A": "P2_1/c", "its_cut_leaves_two_like_faces": true, "the_crystal": {"coordination": 6.0, "bond_A": 1.941, "bader_charge_e": 2.37, "anions": ["4 O on 3 cations at 1.94 Å, -1.18 e"]}, "layers_of_cations_from_the_top": {"coordination": [4.5, 5.8, 5.9, 5.9, 5.8, 4.5], "bond_A": [1.878, 1.931, 1.938, 1.938, 1.931, 1.878], "bader_charge_e": [2.3, 2.35, 2.36, 2.36, 2.35, 2.3]}, "spacings_between_them_A": [2.384, 2.599, 2.454, 2.599, 2.384], "their_changes_from_the_crystal's_percent": [-5.4, 3.2, -2.6, 3.2, -5.4], "each_face's_anions_and_any_foreign_ones_inside": {"top": ["2 O on 2 cations at 1.83 Å, -1.10 e", "2 O on 3 cations at 1.99 Å, -1.22 e"], "bottom": ["2 O on 2 cations at 1.83 Å, -1.10 e", "2 O on 3 cations at 1.99 Å, -1.22 e"]}, "cell_A": [[4.492, 0.0, 0.0], [0.0, 5.342, 0.0], [0.0, 0.0, 28.1]], "fractional_positions": {"O": "0.2967 0.7143 0.7505; 0.1964 0.2144 0.7503; 0.6914 0.1386 0.6976; 0.8018 0.6386 0.6975; 0.1963 0.9168 0.6605; 0.2978 0.4171 0.6605; 0.8007 0.3425 0.6064; 0.6935 0.8427 0.6063; 0.3015 0.1262 0.5731; 0.1921 0.6264 0.5730; 0.6957 0.5545 0.5174; 0.7980 0.0547 0.5174; 0.1962 0.3281 0.4826; 0.2985 0.8283 0.4826; 0.8021 0.7564 0.4270; 0.6927 0.2565 0.4269; 0.3007 0.5402 0.3937; 0.1935 0.0404 0.3936; 0.6965 0.9660 0.3395; 0.7978 0.4662 0.3395; 0.1924 0.7443 0.3025; 0.3027 0.2443 0.3024; 0.7977 0.1685 0.2497; 0.6976 0.6686 0.2495", "Ti": "0.0470 0.9377 0.7210; 0.4463 0.4382 0.7209; 0.5247 0.1228 0.6362; 0.9688 0.6230 0.6361; 0.0158 0.3449 0.5437; 0.4784 0.8452 0.5436; 0.5161 0.5376 0.4564; 0.9787 0.0379 0.4563; 0.0253 0.7600 0.3639; 0.4693 0.2603 0.3638; 0.5479 0.9447 0.2791; 0.9472 0.4452 0.2790"}}, "run_times": ["a crystal's r²SCAN+rVV10 relaxation in VASP, with steps from PET-MAD, 2 runs (6 atoms): 218 to 308 s each on 8 vCPUs (AMD EPYC).", "a search of the faces with the learned potential PET-MAD, 2 runs (36 atoms): 115 to 155 s each on 16 vCPUs (AMD EPYC).", "a film's r²SCAN+rVV10 relaxation in VASP, with steps from PET-MAD, 3 runs (36 atoms): 671 to 791 s each on 16 vCPUs (AMD EPYC, Intel Xeon).", "relaxations with the learned potential PET-MAD (36 atoms): 39 s on 8 vCPUs (AMD EPYC).", "a film's single points in VASP, in r²SCAN+rVV10, r²SCAN, PBEsol and the LDA, with Bader's charges by critic2 (36 atoms): 765 s on 16 vCPUs (AMD EPYC).", "a film's one-shot HSE06 single point in VASP, after one in r²SCAN+rVV10 (36 atoms): 896 s on 16 vCPUs (Intel Xeon).", "a film's HSE06 single point in VASP, after one in r²SCAN+rVV10 (36 atoms): 6,882 s on 32 vCPUs (AMD EPYC).", "a crystal's single points in VASP, in r²SCAN+rVV10, r²SCAN, PBEsol and the LDA, with Bader's charges by critic2, 3 runs (6 atoms): 121 to 170 s each on 8 vCPUs (AMD EPYC, Intel Xeon).", "a crystal's one-shot HSE06 single point in VASP, after one in r²SCAN+rVV10, 3 runs (6 atoms): 208 to 351 s each on 8 vCPUs (AMD EPYC).", "a crystal's HSE06 single point in VASP, after one in r²SCAN+rVV10, 2 runs (6 atoms): 1,677 to 2,402 s each on 16 vCPUs (AMD EPYC).", "a crystal's HSE06 single point in VASP, after one in r²SCAN+rVV10 (6 atoms): 2,179 s on 32 vCPUs (AMD EPYC)."]}